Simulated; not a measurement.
{"fragment": "Al(N(CH3)2)(EtCp)", "formula": "AlC9H15N", "abbreviations": {"EtCp": "ethylcyclopentadienyl, C7H9"}, "face": "CoAl(110)", "about": "Part of a network of reactions for the thermal atomic layer deposition of CoAl on itself. The slab was cut from the crystal at rev-vdW-DF2's lattice (a = 2.839 Å), and is 6.2 Å thick, with its lowest 50% of atoms held and Al and Co outermost. It's the face that NiAl and RhAl have lowest in rev-vdW-DF2, and its surface energy is 5% above that of CoAl's own lowest, (210), at the middle of the film's range of chemical potentials. In rev-vdW-DF2's tests of this slab with Cl, CO and an adatom, a finer k-mesh than the energies' moved an energy of adsorption by up to 0.02 eV (0.8%), a wider cell (where the site was the same) by 0.006 eV (0.3%), and more held layers by 0.04 eV (1.9%), where the percentages are of those energies' mean size. The clean slab has no moment in rev-vdW-DF2, but r²SCAN+rVV10 has a magnetic state that is 41 meV an atom lower, which isn't used.", "method": "Plane-wave PAW DFT. rev-vdW-DF2 made the structures and vibrations, from starts that learned potentials proposed, and r²SCAN+rVV10, optB88-vdW and RPBE are single points on those structures. optB88-vdW is close kin to rev-vdW-DF2, so their agreement shows little, and RPBE has no dispersion, so it binds large fragments too weakly. A star marks what is adsorbed. Each fragment is alone in its cell on a clean face, where a film that grows is crowded and rough. Energies are electronic, with no zero-point energy unless they say so. The slab is Al56Co56, with its lowest 56 atoms held, in a cell of 1.60 nm² by 25 Å, with a dipole correction. Its k-mesh is 2×2 shifted for structures and 2×2 shifted for energies, which are extrapolated from a Gaussian smearing of 0.2 eV. Each energy had a search for lower electronic states. rev-vdW-DF2's also tested for a magnet, and the other methods have spin only where it found one. Free molecules and solids were relaxed in rev-vdW-DF2 too, in cells and meshes of their own, and each method has one cutoff for them and the slab. Atoms count as bonded within 1.22 times the sum of their covalent radii plus 0.1 Å, and hollows of different stacking aren't told apart. Wavenumbers are with the slab held still, so by the reduced mass the stretch of a bond to one of its atoms is too low, by up to about half where that atom is much the lighter.", "search": "The learned potential PET-MAD relaxed 112 starts, which were made by docking it at random sites. It then tried 96 changes to the lowest. Another learned potential relaxed 144 more starts. DFT relaxed 5 of the proposed structures. Its state came from none of those searches' starts, but from a second search or a saddle's descent.", "known_errors": ["Against 9 binding energies of H, O and small molecules on Ru, Rh and Ir, derived from measurements, the mean absolute error was 0.33 eV (29% of the mean size) in rev-vdW-DF2, 0.49 (43%) in r²SCAN+rVV10, 0.33 (29%) in optB88-vdW and 0.29 (25%) in RPBE. In rev-vdW-DF2, all of them were too strong. RPBE's error is mostly that of NH₃ and two alkanes, which it binds too weakly or not at all. In rev-vdW-DF2, 7 differences between them of over 0.2 eV (0.61 on average) were 25% off, and 100% had the right sign. So rev-vdW-DF2 missed our pass mark (0.2 eV and 25%, with differences under 50% off and 85% right in sign). Trends between faces are barely tested. No measured case had a halogen, a precursor or a large ligand, or was on Mo or a compound.", "In all 26 whole reactions that were checked against tabulated enthalpies (of metal halides, carbonyls and RuO₄), all four methods put the way from the gaseous precursor to the film too far uphill, by a mean 1.6 to 1.9 eV a molecule (47% to 57% of the mean size). Their spread doesn't show this error, and how it's shared among the steps is unknown.", "A random 75 early fragments were searched again, about three times as hard and from another seed. In rev-vdW-DF2 that found a state over 0.1 eV lower (3% of a mean formation energy) in 6 of them, by at most 0.8 eV. The larger ones among them had had about 50 to 65 starts on PET-MAD, where later ones have 112."], "first_starts_that_became_something_else_on_PET-MAD": {"Al(EtCp)* + N(CH3)2*": 1}, "formation_energy_eV": {"reaction": "Al(solid) + 9 CH4(g) + NH3(g) → Al(N(CH3)2)(EtCp)* + 12 H2(g)", "rev-vdW-DF2": 5.58, "r²SCAN+rVV10": 6.33, "optB88-vdW": 5.56, "RPBE": 8.98, "range": "3.42 eV, 52% of their mean size (0.77 eV without RPBE)", "signs": "agree"}, "in_rev-vdW-DF2": {"bonded": "Al to 2 Al and 2 Co; C to 1 Al and 1 Co (×2); C to 1 Co (×2); C to 1 Al", "bonds_to_the_slab_Å": {"Al1–Co(s)": [2.38, 2.52], "Al1–Al(s)": [2.55, 2.92], "C9–Co(s)": [2.11], "C9–Al(s)": [2.54], "C10–Co(s)": [2.08], "C12–Al(s)": [2.27], "C14–Co(s)": [2.07], "C16–Co(s)": [2.08], "C16–Al(s)": [2.47]}, "own_bonds_Å": {"C2–C6": 1.53, "C6–C9": 1.52, "C9–C10": 1.45, "Al1–C12": 2.17, "C10–C12": 1.52, "C12–C14": 1.52, "C9–C16": 1.51, "C14–C16": 1.45, "Al1–N22": 1.81, "C18–N22": 1.45, "N22–C23": 1.45}, "bader_charge_e": -0.26, "bader_charges_e": {"Al1": 1.91, "C2": 0.03, "C6": 0.04, "C9": -0.2, "C10": -0.21, "C12": -0.71, "C14": -0.2, "C16": -0.27, "C18": 0.34, "N22": -1.38, "C23": 0.35}, "work_function_eV": {"clean": 5.01, "with_it": 4.28}, "d_band_centre_of_the_bonded_atoms_when_clean_eV": -0.72, "largest_move_of_a_slab_atom_Å": 0.16, "wavenumbers_cm-1": "51 67 69 79 89 103 122 154 166 184 189 217 220 226 228 269 291 325 331 382 394 441 532 584 626 646 736 766 816 839 850 904 926 938 951 962 968 1012 1028 1030 1050 1072 1103 1116 1147 1150 1171 1217 1244 1268 1287 1291 1336 1355 1393 1413 1416 1417 1425 1443 1444 1447 1463 2846 2861 2871 2882 2884 2893 2925 2941 2966 2985 3006 3011 3011 3021 3035", "poses_and_their_eV_above_it_on_the_structures_mesh": [["Al to 2 Al and 2 Co; C to 1 Al and 1 Co (×2); C to 1 Co (×2); C to 1 Al", 0.0], ["Al to 2 Al and 2 Co; C to 1 Co (×2); C to 1 Al and 1 Co (×2); C to 1 Al", 0.14], ["Al to 2 Al and 2 Co; C to 1 Co; C to 1 Al and 2 Co; H to 1 Co; C to 1 Al", 0.39]], "structure_Å": "Al1 0.00 0.00 1.77; C2 -2.02 4.99 4.24; H3 -2.99 4.50 4.40; H4 -1.23 4.32 4.59; H5 -2.00 5.90 4.86; C6 -1.81 5.36 2.76; H7 -2.60 6.07 2.44; H8 -0.85 5.89 2.64; C9 -1.81 4.12 1.88; C10 -0.68 3.22 1.89; H11 0.24 3.55 2.39; C12 -1.15 1.80 2.16; H13 -0.99 1.56 3.23; C14 -2.64 1.87 1.88; H15 -3.29 1.14 2.38; C16 -3.04 3.26 1.82; H17 -3.96 3.61 2.31; C18 1.14 -1.89 3.59; H19 2.24 -1.98 3.61; H20 0.76 -2.26 4.57; H21 0.76 -2.57 2.81; N22 0.70 -0.53 3.35; C23 1.18 0.37 4.38; H24 0.88 1.41 4.18; H25 0.79 0.09 5.38; H26 2.29 0.36 4.45; Al(s) -0.90 1.50 -0.08; Al(s) 1.42 -1.80 -0.05; Co(s) -0.90 -0.98 -0.20; Co(s) 1.43 0.67 -0.19; Al(s) -3.27 4.82 -0.09; Co(s) -0.93 3.97 -0.03; Co(s) -3.22 2.35 -0.05"}, "doubts": ["Some of these results are doubtful; see the notes after them."], "notes_on_the_results": {"doubts": ["It had the program's warning on its electronic state: unconfirmed nonmagnetic state.", "It has a ring that lies on the slab, and holds its Al by only one carbon, so it's well on the way to splitting."]}, "run_times": ["a search for a fragment's poses with the learned potential PET-MAD (138 atoms): 1,044 s on 16 vCPUs (AMD EPYC).", "relaxations with a learned potential, and not DFT (138 atoms): 44 s on one shared H100.", "rev-vdW-DF2 relaxation of a slab, 6 runs (112 to 138 atoms): 90 to 1,212 s each on 16 vCPUs (AMD EPYC, AMD EPYC 9755, Intel Xeon).", "rev-vdW-DF2 single point on a slab, with a search for lower electronic states, 3 runs (112 to 138 atoms): 39 to 4,140 s each on 16 vCPUs (AMD EPYC, AMD EPYC 9755).", "r²SCAN+rVV10 single point on a slab, with a search for lower electronic states, 2 runs (112 to 138 atoms): 229 to 372 s each on 16 vCPUs (AMD EPYC, AMD EPYC 9755).", "optB88-vdW single point on a slab, with a search for lower electronic states, 2 runs (112 to 138 atoms): 59 to 222 s each on 16 vCPUs (AMD EPYC, AMD EPYC 9755).", "RPBE single point on a slab, with a search for lower electronic states, 2 runs (112 to 138 atoms): 37 to 77 s each on 16 vCPUs (AMD EPYC, AMD EPYC 9755).", "rev-vdW-DF2 force constants of an adsorbate by finite differences in the DFT code, 5 runs (138 atoms): 1,532 to 2,762 s each on 16 vCPUs (AMD EPYC 9755)."]}